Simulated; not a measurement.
{"formula": "Y2Pd3Ga4Al", "space_group": "P-4m2", "property": "optical response and colour of a metal", "method": {"name": "r²SCAN", "program": "dft", "known_error": "In our tests on 21 metals, its reflectance near 633 nm missed the measured one by 4 percentage points in the median, but by 19 to 28 in copper, TiN and AuAl₂, and in an earlier test by 38 in VN."}, "notes": ["The spectrum is that of independent particles, without local fields or spin–orbit coupling. The free electrons' damping isn't calculated, but taken as 0.1 eV. The transitions between bands are smeared by 0.1 eV, and their lifetimes, which would smooth peaks and dips, are left out.", "A reflectance is a flat surface's at normal incidence, and the colour is that of its mirror reflection in daylight. They and ε are means over polarisations. The film is free-standing and has that mean ε, and the sunlight is AM1.5G. The sphere is far smaller than the wavelength, and a value for a range is a mean over photon energy.", "The lowest plasmon is taken as the first energy at which ε₁ rises through zero with an ε₂ under 2, or under 5 if that zero is sharp. The strongest peak of energy loss can lie far higher. Over 8 eV ε₁ often grazes zero, so the plasmon can be many eV wide, and another zero could have counted. Its energy hasn't been tested against measurement."], "values": {"unscreened_plasma_energy_of_free_electrons_eV": 5.23, "least_unscreened_plasma_energy_over_polarisations_eV": 3.23, "polarisation_of_plasmon_and_onset": "across c", "lowest_plasmon_eV": 13.85, "interband_onset_eV": null, "reflectance_percent": {"450 nm": 42, "550 nm": 54, "633 nm": 64, "650 nm": 64}, "permittivity_at_633_nm": {"ε1": -9.0, "ε2": 13}, "interband_ε2": {"0.5 eV": 63, "0.75 eV": 52, "1 eV": 33, "1.25 eV": 22, "1.5 eV": 16, "2 eV": 12, "3 eV": 9.2, "5 eV": 7.5}, "plasmonic_quality_−ε1/ε2_at_633_nm": 0.71, "colour_CIELAB": {"L*": 79, "a*": 6, "b*": 14, "C*": 15}, "sunlight_absorbed_by_an_opaque_piece_percent": 35, "daylight_through_a_10_nm_film_percent": 40, "width_of_hyperbolic_range_eV": 0.0, "absorption_of_a_small_sphere_in_water_um2_per_um3": {"400 to 700 nm": 25, "700 to 1350 nm": 5.1}, "mean_interband_ε2_from_800_to_2500_nm": 35}, "structure": {"cell": {"a": 4.106, "c": 10.899}, "sites": [["Y", "2g", 0, 0.5, 0.2528], ["Pd", "1a", 0, 0, 0], ["Pd", "2g", 0, 0.5, 0.6339], ["Ga", "1c", 0.5, 0.5, 0.5], ["Ga", "1d", 0, 0, 0.5], ["Ga", "2g", 0, 0.5, 0.8583], ["Al", "1b", 0.5, 0.5, 0]], "relaxed_in": "r²SCAN", "starting_structure": "a calculated one from the Alexandria database"}, "ground_state": {"method": "r²SCAN", "program": "dft", "energy_above_hull_meV_per_atom": 76, "magnetic_order": "none"}, "notes_on_the_results": {"notes": ["The free electrons' plasma energy is 5.23 eV (6.0 across c and 3.2 along c). The plasmon is given for light polarised across c, where the crystal conducts best. That polarisation's ε₁ first rises through zero at 3.13 eV, but with an ε₂ of 8.1 that is too damped to count as a plasmon. The lowest zero that is sharp, or has little loss, is the plasmon at 13.85 eV.", "Up to 8 eV, the mean ε₂ of the transitions between bands has a local peak of 10 at 3.6 eV. For light polarised across c, the ε₂ of the transitions between bands is already over 1 at 0.3 eV, the lowest energy that is looked at, so no onset is given. A clear window, in which it stays under 1 just above the plasmon, is looked for only where the plasmon lies under 5 eV.", "The absorption of a small sphere of it in water has no strong, clear peak between 0.5 and 5 eV, but rises to 69 μm² per μm³ by 5 eV. The sphere's plasmon needs ε₁ near −3.5 and a small ε₂.", "From 2.44 eV to 3.13 eV, ε₁ is negative for one polarisation and positive for another, and that is the widest of several such stretches. But to count as hyperbolic it has to be larger in size than ε₂ in both, and no such range is 0.05 eV wide. Within that stretch it comes nearest at 2.65 eV, where ε is −1.5 + 8.9i across c and 1.5 + 8.9i along c."]}, "run_times": {"this_property": ["r²SCAN single point with independent-particle optics (10 atoms, 324 k-points, 162-point k-mesh for the optics, 148 bands, k·p interpolation between the k-points): 89 s on 4 vCPUs (AMD EPYC)."]}}